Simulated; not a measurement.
{"formula": "NbMn2", "space_group": "P6_3/mmc", "property": "relaxed structure and ground state", "method": {"name": "PBE", "program": "VASP 6.6.1", "in_general": "The crystal is relaxed with density functional theory in VASP, a plane-wave PAW code, using PBE, a GGA functional, with spin. DFT starts from a learned potential's guess (PET-MAD or PET-OMat) where that lies near the starting structure, and from the starting structure too where the guess goes far. A few collinear magnetic orders are tried wherever a moment survives, and the relaxation keeps the starting symmetry unless such an order lowers it. All this is at 0 K, for perfectly ordered crystals, without zero-point energy, spin–orbit coupling, a Hubbard U or long-range dispersion forces. VASP gives the energies, forces and stresses, and our own optimiser moves the atoms and the cell, with the stress corrected for the finite cutoff."}, "structure": {"cell": {"a": 4.816, "c": 7.922}, "sites": [["Nb", "4f", "1/3", "2/3", 0.0636], ["Mn", "2a", 0, 0, 0], ["Mn", "6h", 0.8286, 0.6572, 0.25]], "relaxed_in": "PBE", "starting_structure": "a calculated one from the Materials Project", "before_relaxation": {"space_group": "P6_3/mmc", "cell": {"a": 5.088, "c": 7.937}, "sites": [["Nb", "4f", "1/3", "2/3", 0.0601], ["Mn", "2a", 0, 0, 0], ["Mn", "6h", 0.8302, 0.6604, 0.25]]}}, "values": {"volume_Å3_per_atom": 13.26, "density_g_per_cm3": 8.47, "formation_energy_eV_per_atom": -0.146, "band_gap_eV": 0.0, "magnetic_order": "antiferromagnetic", "net_spin_moment_μB_per_formula_unit": 0.0, "largest_atomic_spin_moment_μB": 0.96}, "notes_on_the_results": {"notes": ["Relaxed NbMn₂: space group P6_3/mmc, 12 atoms in the primitive cell, 13.26 Å³ per atom, 8.47 g/cm³", "Neighbours: Nb has 12 Mn (6 at 2.82 and 6 at 2.83 Å) and 4 Nb (1 at 2.95 and 3 at 2.96 Å). Mn1 has 6 Mn at 2.44 Å and 6 Nb at 2.83 Å [icosahedron]. Mn2 has 6 Mn (2 at 2.34, 2 at 2.44 and 2 at 2.48 Å) and 6 Nb (4 at 2.82 and 2 at 2.83 Å) [icosahedron].", "Formation energy: −0.146 eV per atom, from bcc Nb (space group Im-3m) and α-Mn (space group I-43m, taken as ferrimagnetic, unlike the real metal).", "Magnetism: antiferromagnetic, with no net moment. Spins are opposed in 2/3 of the Mn2–Mn2 pairs at 2.34 Å and in none of the Mn1–Mn2 pairs at 2.44 Å. The moments within atomic spheres, whose radii are about 0.4 of each atom's shortest bond and so grow with it, are Mn1 ±0.96; Mn2 ±0.78 and ±0.57 μB. DFT often gives a metal weak moments that the real one lacks, so these may not be real.", "This is the lowest state found from 32 collinear starts. On the structure relaxed from parallel spins, rougher runs with fewer k-points give the states these energies in meV per Mn, by the share of pairs that are opposed: this order (2/3 of Mn2–Mn2 at 2.34 Å, none of Mn1–Mn2 at 2.44 Å, none of Mn1–Mn1 at 3.95 Å, 2/3 of Mn2–Mn2 at 4.17 Å and none at 4.20 Å), −6.2; parallel (0.2 to 0.5 μB on Mn) with other moments on Mn, −0.2; parallel (0.5 μB on only 5/8 of the Mn), −0.2; parallel (0.2 to 0.5 μB on Mn), 0. With each relaxed and with the full k-points, this state lies 8.1 meV per Mn below the state that is the list's zero. The list leaves out further states, from +0.1 up.", "This order strains the crystal by up to 0.3% and shifts atoms by up to 0.01 Å, which is averaged out in the structure above.", "Band gap (PBE): none, so it is a metal. The density of states at the Fermi level, averaged over about 0.1 eV, is 1.20 per eV per atom."]}, "run_times": {"this_calculation": ["VASP, PBE single point, 33 runs (12 atoms): from 71 s (196 k-points, light settings) to 32 min (196 k-points, spin-polarised, light settings) on 16 vCPUs, summing to 4.2 h.", "VASP, PBE single point, 8 runs (24 atoms, spin-polarised): from 13 min to 2.3 h (both of those: 96 k-points, light settings) on 32 vCPUs (Intel Xeon), summing to 5.4 h.", "The learned potential PET-OMat, finite-difference Hessian to precondition DFT's relaxation, 7 runs: from 9 s to 16 s (both of those: 12 atoms) on 4 vCPUs, summing to 94 s.", "VASP, PBE relaxation, 5 runs (12 atoms, spin-polarised): from 8.8 min (144 k-points, 3 steps) to 36 min (144 k-points, 7 steps) on 16 vCPUs, summing to 98 min.", "VASP, PBE relaxation, 2 runs (24 atoms, spin-polarised): 26 min (60 k-points, 4 steps) and 3.0 h (54 k-points, 15 steps) on 32 vCPUs.", "VASP, PBE single point with band energies (24 atoms, 160 k-points, bands at 102 k-points, spin-polarised): 48 min on 32 vCPUs (Intel Xeon).", "Together these used 401 vCPU-hours."]}}